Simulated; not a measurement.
{"formula": "Gd2Sn2O7", "space_group": "Fd-3m", "property": "lattice thermal conductivity", "of": {"temperature_K": 300}, "method": {"name": "the phonons' Boltzmann equation with three-phonon, four-phonon and isotope scattering but none by spins, and wave-like tunnelling between branches, on forces from r²SCAN", "program": "The DFT code, phono3py 4.13 and FourPhonon 1.3, with our own scripts for the force constants", "known_error": "In our test of r²SCAN near 300 K on 44 crystals that are bonded in three dimensions, it lay typically 13% above single crystals' measured values and 50% above polycrystals', and one in ten was off by a factor of 2. None of those was a metal or a magnet, or held hydrogen."}, "notes": ["The crystal is taken as perfectly ordered, and any mixing of its elements on one kind of site, as in a solid solution, would usually lower the conductivity, and greatly if their masses differ widely.", "The conductivity is a mean over directions, for the perfect lattice as it is at 0 K, whether or not that survives to this temperature.", "The force constants were fitted to the forces in 32 randomly displaced supercells, with Born charges found by perturbation theory with PBEsol, on the crystal as relaxed in that.", "The strongest bonds set the cubic forces' share, which says little of a loosely held atom.", "The carriers' medians are weighted by the heat that each mode carries, and that of the free path needn't be the product of the other two. These medians follow whichever modes still carry the heat, so more scattering can raise them.", "Branches are counted from the lowest at each wavevector.", "The phonons' mesh has 343 wavevectors, and a listed mode's share of the heat is that of all its equivalent wavevectors together. The modes nearest Γ also stand for the longer waves that the mesh misses, so their shares, and those of the lowest frequencies, depend on the mesh.", "Tunnelling between branches is in the conductivity, and is left out of the shares of the heat and of the medians. Tunnelling isn't calculated again for any figure in grains, with one isotope or without four-phonon scattering.", "The grains' walls are taken to scatter every phonon.", "The heat capacity and the diffusivity too are the vibrations' alone.", "Wavevectors q are in the reciprocal axes of the conventional cell.", "The values leave out spin–orbit coupling.", "The remaining notes are on the crystal's structure and ground state.", "The gap in r²SCAN is typically 20 to 30% too narrow, by our tests.", "r²SCAN can choose the wrong magnetic order, or give one to a crystal that really has none."], "values": {"conductivity_W_per_m_K": 4.4, "isotopically_pure_conductivity_W_per_m_K": 4.4, "conductivity_in_100_nm_grains_W_per_m_K": 2.6, "lattice_thermal_diffusivity_mm2_per_s": 1.8, "isochoric_heat_capacity_MJ_per_m3_K": 2.49, "heat_carriers": {"median_free_path_nm": 82, "median_speed_km_per_s": 3.3, "median_lifetime_ps": 17, "percent_of_heat_capacity_that_carries_half_the_heat": 0.24}, "frequency_below_which_heat_is_carried_cm-1": {"50%": 50, "90%": 177}, "percent_of_heat_by_frequency_cm-1": {"0 to 50": 50, "50 to 100": 31, "100 to 150": 6, "150 to 200": 4, "200 to 250": 3, "250 to 300": 2, "over 300": 4}, "percent_of_heat_by_branch": {"1": 25, "2": 27, "3": 20, "4": 0, "5": 1, "6": 7, "7 to 66": 19}, "modes_that_carry_the_most_heat": [{"branch": 1, "at": "q = (1/7, 1/7, 1/7)", "equivalent_wavevectors": 8, "frequency_cm-1": 28, "speed_km_per_s": 3.4, "lifetime_ps": 77, "percent_of_heat": 13.5}, {"branch": 2, "at": "q = (1/7, 1/7, 1/7)", "equivalent_wavevectors": 8, "frequency_cm-1": 28, "speed_km_per_s": 3.4, "lifetime_ps": 77, "percent_of_heat": 13.5}, {"branch": 3, "at": "q = (1/7, 1/7, 1/7)", "equivalent_wavevectors": 8, "frequency_cm-1": 50, "speed_km_per_s": 6.1, "lifetime_ps": 18, "percent_of_heat": 10.5}, {"branch": 3, "at": "q = (2/7, 0, 0)", "equivalent_wavevectors": 6, "frequency_cm-1": 57, "speed_km_per_s": 6.0, "lifetime_ps": 23, "percent_of_heat": 8.8}, {"branch": 2, "at": "q = (3/7, 1/7, 1/7)", "equivalent_wavevectors": 24, "frequency_cm-1": 51, "speed_km_per_s": 2.9, "lifetime_ps": 13, "percent_of_heat": 3.7}, {"branch": 6, "at": "q = (3/7, 1/7, 1/7)", "equivalent_wavevectors": 24, "frequency_cm-1": 90, "speed_km_per_s": 4.9, "lifetime_ps": 4.8, "percent_of_heat": 3.7}, {"branch": 2, "at": "q = (2/7, 0, 0)", "equivalent_wavevectors": 6, "frequency_cm-1": 32, "speed_km_per_s": 3.3, "lifetime_ps": 26, "percent_of_heat": 3.1}, {"branch": 1, "at": "q = (2/7, 0, 0)", "equivalent_wavevectors": 6, "frequency_cm-1": 32, "speed_km_per_s": 3.3, "lifetime_ps": 26, "percent_of_heat": 3.1}], "heat_capacity_weighted_anharmonic_linewidth_percent_of_frequency": 3.2, "cubic_forces_at_classical_thermal_displacements_percent_of_harmonic": 14, "four_phonon_percent_of_heat_carrying_phonons_scattering": 11, "tunnelling_percent_of_conductivity": 11}, "structure": {"origin_choice": 2, "cell": {"a": 10.478}, "sites": [["Gd", "16c", 0, 0, 0], ["Sn", "16d", 0.5, 0.5, 0.5], ["O", "8a", 0.125, 0.125, 0.125], ["O", "48f", 0.4144, 0.125, 0.125]], "relaxed_in": "r²SCAN", "starting_structure": "a calculated one from the Materials Project"}, "ground_state": {"method": "r²SCAN", "program": "dft", "energy_above_hull_meV_per_atom": 0, "magnetic_order": "antiferromagnetic"}, "notes_on_the_results": {"notes": ["The forces are those of its antiferromagnetic order at 0 K. Its spins then have less symmetry than the crystal, so the fit averages the force constants over their domains, and misses the harmonic forces by 0.8%. Heat that the spins carry is left out, and so is their scattering of phonons. In our test at 300 K, MnF₂, MnO and MnTe, and NiO and Fe₂O₃ with a U, came out at 0.7 to 1.4 times their measured conductivities, but Cr₂O₃ at 3.4 times.", "The conductivity would be 13% higher without four-phonon scattering, and unchanged in the relaxation-time approximation.", "Our own correction for the longest sound waves, which phono3py's mesh samples poorly, gives 21% of the conductivity.", "A separate calculation of its harmonic spectrum, by frozen waves, found no imaginary mode at its own wavevectors."]}, "run_times": {"this_property": ["Drawing of randomly displaced supercells: 1 s on 4 vCPUs (AMD EPYC).", "r²SCAN single point, with its SCF unconverged, 2 runs (110 atoms, spin-polarised): 7.1 min (2 k-points) and 40 min (6 k-points) on 16 vCPUs.", "r²SCAN single point, 35 runs (spin-polarised): from 47 s (88 atoms, 2 k-points) to 13 min (110 atoms, 6 k-points) on 16 vCPUs, summing to 71 min.", "r²SCAN single point (110 atoms, 6 k-points, spin-polarised): 18 min on 32 vCPUs (Intel Xeon).", "PBEsol single point, 2 runs (22 atoms, spin-polarised): 14 s (3×3×3 k-mesh) and 48 s (5×5×5 k-mesh) on 4 vCPUs (AMD EPYC).", "PBEsol relaxation (22 atoms, 3×3×3 k-mesh, spin-polarised, 4 steps): 13 s on 16 vCPUs (AMD EPYC).", "PBEsol single point with band energies, 3 runs (22 atoms, 5×5×5 k-mesh, spin-polarised): from 19 s (bands at 30 k-points) to 50 s (bands at 56 k-points) on 16 vCPUs, summing to 97 s.", "PBEsol DFPT permittivity and Born charges with their ground state (22 atoms, 75 k-points, 144-point k-mesh for the field's response in a reduced basis, spin-polarised): 12 min on 16 vCPUs (Intel Xeon).", "phono3py and FourPhonon, phonon Boltzmann transport with three-phonon scattering and randomly sampled four-phonon processes, after a fit of force constants to given forces (22 atoms, 343 three-phonon q-points): 74 s on 16 vCPUs (AMD EPYC).", "Together these used 45 vCPU-hours."]}}